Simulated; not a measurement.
{"formula": "In2Sn2Bi", "space_group": "P-3m1", "property": "Bader charges", "method": {"name": "r²SCAN+rVV10, with Bader's analysis of the density", "program": "our DFT code", "known_error": "In our tests on over 100 crystals, our DFT code's and VASP's mean charges of an element differed by 0.01 e in the median, and by about 0.3 e at most, in perchlorates, where our DFT code's match a calculation with all the electrons."}, "notes": ["A Bader charge is not an oxidation state: in a salt it's usually smaller, and in an alloy it also counts how the atoms share the space.", "Our own script averages the atoms' charges, and gives any maximum of the density on a bond between two like atoms of a non-metal or metalloid to those atoms.", "Electrons between the atoms, as in an electride, count as an atom's unless the density has a maximum there.", "The values leave out spin–orbit coupling."], "structure": {"cell": {"a": 3.399, "c": 13.704}, "sites": [["In", "2d", "1/3", "2/3", 0.2065], ["Sn", "2d", "1/3", "2/3", 0.5981], ["Bi", "1a", 0, 0, 0]], "relaxed_in": "r²SCAN+rVV10", "starting_structure": "a calculated one from the Alexandria database"}, "values": {"mean_charges_e": {"In": 0.09, "Sn": -0.04, "Bi": -0.11}, "mean_basin_volumes_Å3": {"In": 26.0, "Sn": 27.4, "Bi": 30.4}}, "ground_state": {"method": "r²SCAN+rVV10", "program": "our DFT code", "energy_above_hull_meV_per_atom": 138, "magnetic_order": "none"}, "run_times": {"this_property": ["Our DFT code, r²SCAN+rVV10 single point with Bader charges (5 atoms, 900 k-points): 25 s on 4 vCPUs (Intel Xeon)."]}}